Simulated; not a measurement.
{"formula": "PaNbVO6", "space_group": "P-31c", "property": "Bader charges", "method": {"name": "r²SCAN+U (U = 1 eV on V), with Bader's analysis of the density", "program": "our DFT code", "known_error": "In our tests on over 100 crystals, our DFT code's and VASP's mean charges of an element differed by 0.01 e in the median, and by about 0.3 e at most, in perchlorates, where our DFT code's match a calculation with all the electrons."}, "notes": ["A Bader charge is not an oxidation state: in a salt it's usually smaller, and in an alloy it also counts how the atoms share the space.", "Our own script averages the atoms' charges, and gives any maximum of the density on a bond between two like atoms of a non-metal or metalloid to those atoms.", "The values leave out spin–orbit coupling.", "The remaining notes are on the crystal's structure and ground state.", "Few compounds of Pa have been made, so a missing competing phase is likelier than usual.", "In our tests on oxides, the gap in r²SCAN with a U missed measured ones by 0.5 eV on average, and was about as often too wide as too narrow.", "r²SCAN+U can choose the wrong magnetic order, or give one to a crystal that really has none."], "caution": "The crystal's structure or ground state is in some doubt; see the notes after the results.", "values": {"mean_charges_e": {"Pa": 2.89, "Nb": 2.9, "V": 1.65, "O": -1.24}, "mean_basin_volumes_Å3": {"Pa": 15.7, "Nb": 9.1, "V": 9.2, "O": 12.7}}, "structure": {"cell": {"a": 5.281, "c": 9.136}, "sites": [["Pa", "2c", "1/3", "2/3", 0.25], ["Nb", "2b", 0, 0, 0], ["V", "2d", "2/3", "1/3", 0.25], ["O", "12i", 0.0146, 0.3209, 0.6237]], "relaxed_in": "r²SCAN+U (U = 1 eV on V)", "starting_structure": "a calculated one from the Alexandria database"}, "ground_state": {"method": "r²SCAN+U", "program": "our DFT code", "energy_above_hull_meV_per_atom": 94, "magnetic_order": "antiferromagnetic", "kind_of_order_is_decided_in_this_method": false}, "notes_on_the_results": {"notes": ["The remaining notes are on the crystal's structure and ground state.", "The magnetic order is undecided, since the lowest states are too close to rank with confidence.", "The gap depends on the order: in r²SCAN+U and on the same k-points, another state, with a net moment of 3.0 μB per formula unit, has a gap that is 0.10 eV narrower."]}, "run_times": {"this_property": ["Our DFT code, r²SCAN+U single point with Bader charges (18 atoms, 196 k-points, spin-polarised): 34 s on 16 vCPUs (Intel Xeon)."]}}